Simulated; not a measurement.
{"formula": "NiPt6Zn", "space_group": "P4/mmm", "property": "plasma frequency and Fermi velocity", "method": {"name": "r²SCAN", "program": "The DFT code and BoltzTraP2 26.3.1", "known_error": "In our tests on 28 metals, its plasma frequencies missed the measured ones by 13% in the median and were mostly too high, most of all in the magnets Fe and FeSn, at 1.7 and 2.6 times the measured."}, "notes": ["The sums over the Fermi surface are at 300 K, without spin–orbit coupling. The plasma frequency is Drude's, unscreened. All electrons are taken to have one mean free path λ, which isn't calculated. Correlations that make electrons heavier are left out.", "These are the figures of the magnetic order that is given, and can change much with that order.", "The remaining notes are on the crystal's structure and ground state.", "r²SCAN can give a metal moments that are too large, or that the real one lacks, and can choose the wrong order."], "caution": "Some of these results are doubtful; see the notes after them.", "values": {"plasma_frequency_eV": 4.53, "rms_fermi_velocity_1e5_m_per_s": 3.22, "resistivity_times_mean_free_path_1e-16_ohm_m2": 8.58, "lowest_plasma_frequency_eV": 4.35, "highest_plasma_frequency_eV": 4.62, "resistivity_times_mean_free_path_along_best_axis_1e-16_ohm_m2": 8.24, "resistivity_times_mean_free_path_along_worst_axis_1e-16_ohm_m2": 9.36}, "structure": {"cell": {"a": 3.88, "c": 7.726}, "sites": [["Ni", "1a", 0, 0, 0], ["Pt", "1c", 0.5, 0.5, 0], ["Pt", "1d", 0.5, 0.5, 0.5], ["Pt", "4i", 0, 0.5, 0.2465], ["Zn", "1b", 0, 0, 0.5]], "relaxed_in": "r²SCAN", "starting_structure": "a calculated one from the Alexandria database"}, "ground_state": {"method": "r²SCAN", "program": "dft", "energy_above_hull_meV_per_atom": 12, "magnetic_order": "antiferromagnetic"}, "notes_on_the_results": {"notes": ["The plasma frequency is 4.62 eV in the ab plane and 4.35 along c, with a root mean square of 4.53. On their own k-mesh, these sums have 1.10 states per eV and atom at the Fermi level.", "The resistivity times λ is 8.24 × 10⁻¹⁶ Ω m² in the ab plane and 9.36 along c, with a harmonic mean of 8.58.", "A check of the slopes at some points suggests that the interpolation makes the plasma frequency about 6% too low."]}, "run_times": {"this_property": ["r²SCAN single point with band energies, 60 runs (16 atoms, 400 k-points, spin-polarised): from 31 s (bands at 38 k-points) to 3.5 min (bands at 336 k-points) on 16 vCPUs, summing to 97 min.", "BoltzTraP2, band interpolation and Boltzmann transport, 5 runs (16 atoms, 28 bands): from 8 s (38 irreducible k-points) to 33 s (1,391 irreducible k-points) on 4 vCPUs (Intel Xeon), summing to 68 s.", "BoltzTraP2, band interpolation and Boltzmann transport, 2 runs (16 atoms, 28 bands): 89 s (3,919 irreducible k-points) and 9.2 min (10,736 irreducible k-points) on 32 vCPUs.", "Together these used 32 vCPU-hours."]}}